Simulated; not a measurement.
{"formula": "Ca3UO6", "space_group": "P2_1/c", "property": "band gap", "method": {"name": "HSE06, without phonons or spin–orbit coupling, but for the values that name the coupling", "program": "dft", "known_error": "In our three tests on gaps that end in an empty f level, HSE06 without spin–orbit coupling lay 0 to 1.1 eV above the measured optical gap."}, "notes": ["The change that spin–orbit coupling makes to the gap is from HSE06 made self-consistent with it.", "Coordinates of k are in the reciprocal axes of the conventional cell.", "The remaining notes are on the crystal's structure and ground state.", "A real form can lie above another if it is made at high pressure or temperature. DFT can also misrank two forms, as r²SCAN puts rutile above anatase, and hcp Co above bcc."], "caution": "The crystal's structure or ground state is in some doubt; see the notes after the results.", "values": {"band_gap_eV": 4.07, "gap_type": "indirect", "valence_top_at": "Γ", "conduction_bottom_at": "zone-boundary point k = (0.5, 0, 0)", "least_direct_gap_eV": 4.1, "least_direct_gap_at": "Γ", "band_gap_with_spin_orbit_eV": 3.79, "least_direct_gap_with_spin_orbit_eV": 3.83}, "structure": {"cell": {"a": 5.713, "b": 5.953, "c": 10.013, "beta": 123.96}, "sites": [["Ca", "2a", 0, 0, 0], ["Ca", "4e", 0.2238, 0.0541, 0.7409], ["U", "2d", 0.5, 0, 0.5], ["O", "4e", 0.1484, 0.1789, 0.4442], ["O", "4e", 0.2392, 0.7147, 0.4169], ["O", "4e", 0.3983, 0.0706, 0.2678]], "relaxed_in": "r²SCAN", "starting_structure": "a calculated one from the Materials Project"}, "ground_state": {"method": "r²SCAN", "program": "dft", "energy_above_hull_meV_per_atom": 25, "band_gap_eV": 2.4, "band_gap_with_spin_orbit_eV": 2.14, "magnetic_order": "none"}, "notes_on_the_results": {"notes": ["The remaining notes are on the crystal's structure and ground state.", "The crystal's relaxation began in space group P2_1 with 20 atoms in the primitive cell, and ended within 0.03 Å of the higher symmetry of space group P2_1/c.", "The crystal lies 25 meV per atom above another structure of this formula, one from the Materials Project in space group R-3."]}, "run_times": {"this_property": ["HSE06 single point with band energies, 2 runs (20 atoms): 58 s (18 k-points, bands at 1 k-point) and 3.0 min (36 k-points, bands at 7 k-points) on 16 vCPUs (AMD EPYC).", "HSE06+SOC single point with band energies (20 atoms, 18 k-points, bands at 1 k-point): 5.2 min on 32 vCPUs (AMD EPYC).", "Together these used 3.8 vCPU-hours."]}}